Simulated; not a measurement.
{"film": "amorphous Ge₂As₃Se₅", "guest": "Cd", "method": "Plane-wave PAW DFT in our DFT code, at Γ, in fixed periodic cells with one added atom of the guest. Many starts were proposed by a learned potential, and r²SCAN found every structure here, with a cutoff of 330 eV, coarse grids and a held total spin. Energies are single points at those structures, with a free spin and the program's search for lower electronic states, in r²SCAN, r²SCAN+rVV10 and PBEsol at 570 eV, and in HSE06 and DD-PBE0 at 510 eV. (The cutoffs are smooth, and the program's warnings quote their upper ends, 10% higher.) Another method may prefer another site, spin or path than r²SCAN's. DD-PBE0 is PBE0 with 1/ε∞ of exact exchange, here 0.14. A full shell with a wide gap was tested for a magnetic state only in r²SCAN. There is no spin–orbit coupling, and no thermal or zero-point term. A cell's highest filled and lowest empty Kohn–Sham levels are given where they lie at the guest, shifted for its images, which can put them outside the gap.", "cells": "The film is modelled by 6 periodic cells, with no surface, which were chosen from 10 for a low energy and a wide gap. First a learned NEP potential quenched them from the melt at a median rate of about 0.5 K/ps under 0.3 GPa, and the learned PET-MAD-S 1.6 annealed those. r²SCAN, in an earlier build of our DFT code, then aged each by keeping whichever of over 100 local disturbances lowered it, and r²SCAN+rVV10 relaxed it to zero stress. This record uses 2 of them.", "check_against_measurements": "We found no measured energy of solution or charge level to check these against. In As₂Se₃, cells with Cu, Ag or Au are stablest at −1 at mid-gap, while tracers of all three drift as about +1 in the real glass. In HSE06, +1 lies under 0.1 eV higher (4% of the gap or less). The guest's Bader charge is nearly the same at both, so the glass holds the two further electrons. Ten ions' bonds in silica, two silicate glasses and As₂Se₃ were a mean of 3.7% from those in X-ray absorption, and mostly too long, which missed our mark of 3%. The measured ions have compensating charges nearby, which these lack, and six are in a glass of another composition.", "known_errors": "Cells scatter by a median 0.14 eV, and in 10 trials another seed's first search moved the stablest energy by a mean of 0.15 eV (each about 6% of a typical one), and at worst by 0.65 eV. In cells four times as large, 9 energies at charge +1 moved by a mean of 0.02 eV (about 1%), 16 at +2 by 0.10 eV (2%), and 10 at higher charges by 0.25 eV (5%), and at worst by 0.53 eV. About a tenth of charged sites have a potential that is centred away from the guest, and can be further off. VASP's r²SCAN, at the same structures, differed from 21 energies of solution by a mean of 0.04 eV (1.5%). A search twice as hard found a site over 0.1 eV lower for 16 of 81 charges, and ended that much higher for 3. Real films have rarer and deeper sites, and other defects, than a few small cells do, and their density may differ.", "film_alone": {"atoms_in_a_cell": {"As": 30, "Ge": 20, "Se": 50}, "density_g_per_cm3": 4.48, "r²SCAN_permittivity_at_Γ_as_a_median_of_three_cells": {"static": 9.21, "optical": 6.99}, "gap_at_Γ_eV": {"r²SCAN": 1.32, "r²SCAN+rVV10": 1.31, "PBEsol": 1.06, "HSE06": 1.78, "DD-PBE0": 1.85}, "flaws_summed_over_these_cells": {"As with 4 bonds": 1, "Ge with 3 bonds": 2, "Ge with 2 bonds": 2, "Se with 3 bonds": 3, "Se with 1 bonds": 2}}, "definitions": "An energy of solution is that of moving one atom from its own crystal (hcp Cd, relaxed in each semilocal method on a dense mesh), or from the vacuum, to the lowest site found in a cell. Any electrons go to or from the middle of that method's gap. A real contact sets another Fermi level, and each eV higher adds the charge × 1 eV, so a negative energy needn't mean that the metal dissolves. A charge is the whole cell's, and needn't be the guest's oxidation state. Its images are corrected by Kumagai and Oba's scheme. Charges from 0 to +2 were tried. A learned potential relaxed over 100 starts in a cell, in its voids and its bonds, and at each charge r²SCAN relaxed the lowest few and some others. The guest replaces no atom, so a slow reaction with the film could end lower. A charge has values only if r²SCAN leaves no loose electron, hole or spin in the film in at least half of the cells, though the film's own bonds may take up or give a pair of electrons. A level under 0 or over the gap lies in a band. Two of the film's atoms count as bonded up to 0.33 Å over their covalent radii's sum, unless both are Si, Ge, B or P and they share two or more N, O or C neighbours. A bond is listed as broken or made only if their distance also changes by over 0.5 Å, and a metal's contacts with metals, Si or Ge aren't listed.", "stablest_charge_at_mid-gap": {"r²SCAN": "0", "r²SCAN+rVV10": "0", "PBEsol": "0", "HSE06": "0", "DD-PBE0": "0"}, "its_mean_energy_of_solution_eV": {"from_its_crystal": {"r²SCAN": -0.53, "r²SCAN+rVV10": -0.62, "PBEsol": -0.62}, "from_the_free_atom": {"r²SCAN": -1.6, "r²SCAN+rVV10": -1.95, "PBEsol": -1.81, "HSE06": -1.37, "DD-PBE0": -1.24}}, "mean_charge_levels_over_the_valence_edge_eV": {"r²SCAN": {"+2/0": 0.27}, "r²SCAN+rVV10": {"+2/0": 0.27}, "PBEsol": {"+2/0": 0.17}, "HSE06": {"+2/0": 0.53}, "DD-PBE0": {"+2/0": 0.56}}, "methods_agree_on": {"the_stablest_charge": true, "the_sign_from_its_crystal": true, "the_sign_from_the_free_atom": true}, "by_charge": {"0": {"mean_from_its_crystal_eV": {"r²SCAN": -0.53, "r²SCAN+rVV10": -0.62, "PBEsol": -0.62}, "mean_from_the_free_atom_eV": {"r²SCAN": -1.6, "r²SCAN+rVV10": -1.95, "PBEsol": -1.81, "HSE06": -1.37, "DD-PBE0": -1.24}, "r²SCAN_lowest_sites": {"cell 1": {"from_its_crystal_eV": -0.52, "film's_bonds_changed": {"broken": {"As–Se": 1}}, "neighbours_Å": "As 2.59, Se 2.66, Se 2.69, Se 2.79", "guest's_Bader_charge_e": 0.69, "cell's_moment_μB": 0, "atoms_within_3.6_Å_of_the_guest_xyz": "As -1.09 -1.23 -2.00; Se 1.77 -1.86 0.71; Se 1.23 2.33 -0.55; Se -0.75 -0.01 2.69"}, "cell 2": {"from_its_crystal_eV": -0.55, "film's_bonds_changed": {"broken": {"As–As": 1, "As–Se": 2, "Ge–Se": 1, "Se–Se": 1}, "made": {"As–As": 1, "As–Se": 2, "Ge–Se": 1}}, "neighbours_Å": "Se 2.65, Se 2.65, Se 2.90, Se 2.94, Se 2.99", "guest's_Bader_charge_e": 0.84, "cell's_moment_μB": 0, "atoms_within_3.6_Å_of_the_guest_xyz": "Se -1.12 2.26 -0.82; Se 2.05 -0.85 -1.45; Se -2.28 -0.94 -1.53; Se -0.17 -2.42 1.66; Se 2.04 0.16 2.19; Ge 3.38 0.05 0.20; As -1.59 1.09 -2.84"}}}, "+2": {"mean_from_its_crystal_eV": {"r²SCAN": 0.25, "r²SCAN+rVV10": 0.15, "PBEsol": 0.11}, "mean_from_the_free_atom_eV": {"r²SCAN": -0.82, "r²SCAN+rVV10": -1.18, "PBEsol": -1.09, "HSE06": -0.65, "DD-PBE0": -0.51}, "r²SCAN_lowest_sites": {"cell 1": {"from_its_crystal_eV": 0.11, "charge_correction_in_that_eV": 0.54, "film's_bonds_changed": "none", "neighbours_Å": "Se 2.68, Se 2.71, Se 2.72, Se 2.75", "guest's_Bader_charge_e": 0.84, "cell's_moment_μB": 0, "atoms_within_3.6_Å_of_the_guest_xyz": "Se 0.49 2.33 1.24; Se 1.42 -1.70 1.57; Se -1.82 0.76 -1.87; Se 1.68 0.85 -2.01; Ge -2.26 0.18 2.67"}, "cell 2": {"from_its_crystal_eV": 0.39, "charge_correction_in_that_eV": 0.58, "film's_bonds_changed": {"broken": {"As–As": 1, "As–Se": 1, "Ge–Se": 2}, "made": {"As–Se": 2, "As–Ge": 1, "Ge–Se": 1}}, "neighbours_Å": "Se 2.66, As 2.68, Se 2.69, Se 2.77", "guest's_Bader_charge_e": 0.78, "cell's_moment_μB": 0, "atoms_within_3.6_Å_of_the_guest_xyz": "Se 1.53 -1.03 1.91; As -1.48 -2.19 -0.44; Se 1.92 0.88 -1.66; Se -1.93 1.99 -0.12"}}}}, "charges_with_no_value": {"+1": "In r²SCAN much of the spin lies in the film, away from the guest, in most or all of the cells."}, "doubts": ["Some of these results are doubtful; see the notes after them."], "notes_on_the_results": {"doubts": ["No lower charge than the stablest was tried.", "At charge 0 in cell 1, the guest binds to or undoes a flaw of the cell's own (Ge with 2 bonds), which may hold some of the charge, and may be rarer in a real film.", "At charge 0 in cell 2, the guest binds to or undoes a flaw of the cell's own (Se with 1 bonds, Se with 3 bonds), which may hold some of the charge, and may be rarer in a real film.", "At charge +2 in cell 1, the guest binds to or undoes a flaw of the cell's own (Se with 1 bonds), which may hold some of the charge, and may be rarer in a real film.", "At charge +2 in cell 2, the guest binds to or undoes a flaw of the cell's own (Ge with 3 bonds, Se with 1 bonds, Se with 3 bonds), which may hold some of the charge, and may be rarer in a real film.", "At charge +2 in cell 2, the film ends 0.06 eV lower in r²SCAN once the guest is taken out again, and that gain isn't counted."]}, "run_times": ["the guest's starting places, by geometry alone, 2 runs: 10 to 11 s each on 4 vCPUs (AMD EPYC 9755).", "relaxations with a learned potential, and not DFT, 12 runs (101 atoms): 2 to 15 s each on one shared H100.", "relaxations at each charge, in r²SCAN at the searches' cutoff, in our DFT code, 2 runs (101 atoms): 84 to 103 s each on one H100.", "single points in r²SCAN, then r²SCAN+rVV10, then PBEsol, with the search for lower states, in our DFT code, 6 runs (100 to 101 atoms): 223 to 940 s each on 8 vCPUs (AMD EPYC, AMD EPYC 9755, Intel Xeon).", "single points in HSE06, then DD-PBE0, with the search for lower states, in our DFT code, 2 runs (100 atoms): 1,172 to 3,849 s each on 16 vCPUs (AMD EPYC, Intel Xeon).", "single points in HSE06, then DD-PBE0, with the search for lower states, in our DFT code, 4 runs (101 atoms): 46 to 57 s each on one H100.", "relaxations of the film with the guest taken out, in r²SCAN at the searches' cutoff, in our DFT code, 2 runs (100 atoms): 649 to 746 s each on 4 vCPUs (AMD EPYC 9755).", "single points in r²SCAN, with the search for lower states, in our DFT code, 2 runs (100 atoms): 202 to 397 s each on 8 vCPUs (AMD EPYC 9755).", "relaxations at each charge, in r²SCAN at the searches' cutoff, in our DFT code (101 atoms): 361 s on 4 vCPUs (AMD EPYC 9755).", "the free atom in r²SCAN, in our DFT code (1 atoms): 21 s on 8 vCPUs (AMD EPYC).", "the free atom in r²SCAN+rVV10, in our DFT code (1 atoms): 33 s on 8 vCPUs (AMD EPYC).", "the free atom in PBEsol, in our DFT code (1 atoms): 8 s on 8 vCPUs (AMD EPYC).", "the free atom in HSE06, in our DFT code (1 atoms): 29 s on 8 vCPUs (AMD EPYC).", "the free atom in DD-PBE0, in our DFT code (1 atoms): 64 s on 8 vCPUs (AMD EPYC 9755).", "the guest's own crystal, relaxed in r²SCAN, in our DFT code (2 atoms): 21 s on 8 vCPUs (AMD EPYC).", "the guest's own crystal, relaxed in r²SCAN+rVV10, in our DFT code (2 atoms): 26 s on 8 vCPUs (AMD EPYC).", "the guest's own crystal, relaxed in PBEsol, in our DFT code (2 atoms): 16 s on 8 vCPUs (AMD EPYC)."]}